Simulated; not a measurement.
{"formula": "YCoB4", "space_group": "Pbam", "property": "magnetic ground state among collinear orders", "method": {"name": "r²SCAN", "program": "dft", "known_error": "On metals of V to Ni other than oxides and halides in our tests, it told rightly whether a magnet has a net moment or is an antiferromagnet in 82 of 96, made strong magnets' net moments 14% too large on average, and gave moments to 13 of 22 that have no magnetic order. Its competing phases and elements may have used any of our builds. Put on one zero, their energies agreed within 0.13 meV per atom in nine of ten, but about one magnetic run in fifty ended in another state."}, "notes": ["The moments are spins alone, and a site's is that within a sphere whose radius is about 0.4 of its atom's shortest bond.", "Plain r²SCAN's moments in the antiferromagnetic metals that we tested were about right where the measured ones are large, but 1 to 2 μB too high where those are about 2 μB or less. Plain r²SCAN also gives moments, small or large, to many metals that have no magnetic order."], "caution": "Some of these results are doubtful; see the notes after them.", "values": {"magnetic_order": "antiferromagnetic", "kind_of_order_is_decided_in_this_method": true, "net_moment_μB_per_formula_unit": 0.0, "site_moments_μB": {"Co": [0.94, -0.94]}, "list_of_orders": [{"order": "the ground state's order (spins opposed in none of the Co–Co pairs at 2.56 Å, all at 3.40 Å, all at 4.72 Å and none at 4.77 Å)", "energy_meV_per_magnetic_atom": -23}, {"order": "spins opposed in none of the Co–Co pairs at 2.56 Å, all at 3.40 Å, half at 4.72 Å and all at 4.77 Å", "energy_meV_per_magnetic_atom": 0.0}, {"order": "parallel spins", "energy_meV_per_magnetic_atom": 0}, {"order": "spins opposed in all of the Co–Co pairs at 2.56 Å, none at 3.40 Å, none at 4.72 Å and all at 4.77 Å (0.5 μB on Co)", "energy_meV_per_magnetic_atom": 12.3}]}, "structure": {"cell": {"a": 5.889, "b": 11.409, "c": 3.395}, "sites": [["Y", "4g", 0.1263, 0.1507, 0], ["Co", "4g", 0.1326, 0.4118, 0], ["B", "4h", 0.0233, 0.6902, 0.5], ["B", "4h", 0.1123, 0.5463, 0.5], ["B", "4h", 0.1392, 0.9674, 0.5], ["B", "4h", 0.2182, 0.8162, 0.5]], "relaxed_in": "r²SCAN", "starting_structure": "a calculated one from the Materials Project"}, "ground_state": {"method": "r²SCAN", "program": "dft", "energy_above_hull_meV_per_atom": 0}, "notes_on_the_results": {"notes": ["By their coarse meshes of k-points, the list's energies can be several meV off.", "Spins are parallel out to 2.55 Å, and opposed in all of the Co–Co pairs at 3.39 Å and in all at 4.24 Å.", "This is the lowest state found from 14 collinear starts. The list's distances and energies, per Co, are from rougher runs with fewer k-points, on the structure relaxed from parallel spins. With the two compared states relaxed and with the full k-points, this state lies 24 meV per Co below parallel spins. The list leaves out further states, from +12.9 up."]}}